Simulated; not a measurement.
{"formula": "CaPtSn", "space_group": "Pnma", "property": "phonon spectrum", "method": {"name": "harmonic phonons by finite displacements in r²SCAN", "program": "The DFT code for the forces and phonopy 4.13 for the interpolation, with our own scripts for the force constants and sums", "known_error": "In our tests on crystals that r²SCAN makes metals without moments, the entropy at 298 K was typically 2% from the measured one and at worst 13% too low (13 crystals), the highest optical frequency at Γ, without any longitudinal shift, typically 4% and at worst 14% (14), and the zone's boundary wasn't tested."}, "notes": ["The force constants are from frozen waves at 9 distinct wavevectors, on a superlattice that is at least 17 Å across.", "The electrons are smeared by 0.15 eV, which weakens any anomaly that comes from the Fermi surface.", "The sums over the modes are given whether or not the crystal survives to each temperature, and leave out anharmonicity, thermal expansion and the electrons' part.", "The k-points can move a metal's low modes far: in our tests a denser mesh raised one by half in one metal, and made a large imaginary one real in another.", "An instability that the Fermi surface causes between the calculated wavevectors could be missed, as could a weak one to a uniform strain.", "The Debye temperature is that of a Debye spectrum with the same mean frequency, and can lie far from the usual one, which rests on the sound waves.", "The dispersion's lines are in the reciprocal axes of the conventional cell, and run from Γ up to the wave that doubles the primitive cell. A point with * is interpolated, which is least sure for the lowest branches, and can make a real mode imaginary.", "Wavevectors q are in the reciprocal axes of the conventional cell.", "The values leave out spin–orbit coupling."], "structure": {"cell": {"a": 7.352, "b": 4.607, "c": 7.93}, "sites": [["Ca", "4c", 0.0186, 0.25, 0.187], ["Pt", "4c", 0.2909, 0.25, 0.8961], ["Sn", "4c", 0.1681, 0.25, 0.5755]], "relaxed_in": "r²SCAN", "starting_structure": "a calculated one from the Materials Project"}, "values": {"has_imaginary_modes": false, "highest_frequency_cm-1": 212, "optical_frequencies_at_gamma_cm-1": [46, 59, 60, 64, 68, 70, 89, 95, 101, 109, 110, 115, 129, 130, 130, 135, 135, 136, 146, 146, 154, 159, 162, 168, 176, 177, 179, 185, 191, 193, 196, 199, 210], "frequencies_at_zone_boundary_cm-1": {"q = (0, 0, 1/2)": [32, 32, 44, 44, 64, 64, 74, 74, 75, 75, 90, 90, 106, 106, 116, 116, 128, 128, 141, 141, 143, 143, 150, 150, 160, 160, 168, 168, 175, 175, 188, 188, 196, 196, 208, 208], "q = (1/2, 0, 0)": [33, 33, 37, 37, 62, 62, 65, 65, 78, 78, 100, 100, 108, 108, 119, 119, 133, 133, 137, 137, 139, 139, 144, 144, 171, 171, 174, 174, 179, 179, 186, 186, 190, 190, 205, 205], "q = (1/2, 0, 1/2)": [46, 46, 49, 49, 59, 59, 67, 67, 80, 80, 86, 86, 110, 110, 122, 122, 132, 132, 137, 137, 141, 141, 145, 145, 168, 168, 174, 174, 178, 178, 184, 184, 189, 189, 208, 208], "q = (0, 1/2, 1/2)": [47, 47, 57, 57, 70, 70, 73, 73, 96, 96, 103, 103, 106, 106, 112, 112, 119, 119, 136, 136, 137, 137, 148, 148, 152, 152, 175, 175, 183, 183, 197, 197, 198, 198, 207, 207], "q = (0, 1/2, 0)": [50, 50, 57, 57, 71, 71, 73, 73, 92, 92, 96, 96, 108, 108, 118, 118, 119, 119, 130, 130, 146, 146, 149, 149, 153, 153, 168, 168, 171, 171, 202, 202, 203, 203, 206, 206], "q = (1/2, 1/2, 1/2)": [58, 58, 58, 58, 71, 71, 71, 71, 99, 99, 99, 99, 109, 109, 109, 109, 127, 127, 127, 127, 137, 137, 137, 137, 176, 176, 176, 176, 186, 186, 186, 186, 201, 201, 201, 201], "q = (1/2, 1/2, 0)": [60, 60, 60, 60, 72, 72, 72, 72, 92, 92, 92, 92, 106, 106, 106, 106, 124, 124, 124, 124, 152, 152, 152, 152, 162, 162, 162, 162, 183, 183, 183, 183, 207, 207, 207, 207]}, "dispersion_cm-1": {"(ζ, 0, 0)": {"ζ = 0": [0, 0, 0, 46, 59, 60, 64, 68, 70, 89, 95, 101, 109, 110, 115, 129, 130, 130, 135, 135, 136, 146, 146, 154, 159, 162, 168, 176, 177, 179, 185, 191, 193, 196, 199, 210], "ζ = 1/4*": [16, 19, 39, 43, 52, 63, 66, 67, 72, 85, 96, 102, 108, 111, 113, 127, 131, 132, 133, 136, 140, 143, 147, 148, 164, 165, 171, 175, 182, 182, 182, 188, 190, 195, 201, 209], "ζ = 1/2": [33, 33, 37, 37, 62, 62, 65, 65, 78, 78, 100, 100, 108, 108, 119, 119, 133, 133, 137, 137, 139, 139, 144, 144, 171, 171, 174, 174, 179, 179, 186, 186, 190, 190, 205, 205]}, "(0, ζ, 0)": {"ζ = 0": [0, 0, 0, 46, 59, 60, 64, 68, 70, 89, 95, 101, 109, 110, 115, 129, 130, 130, 135, 135, 136, 146, 146, 154, 159, 162, 168, 176, 177, 179, 185, 191, 193, 196, 199, 210], "ζ = 1/4*": [31, 41, 48, 60, 64, 67, 71, 72, 75, 85, 91, 101, 109, 113, 113, 114, 119, 128, 134, 140, 143, 144, 148, 149, 152, 164, 164, 168, 173, 178, 194, 199, 199, 201, 203, 208], "ζ = 1/2": [50, 50, 57, 57, 71, 71, 73, 73, 92, 92, 96, 96, 108, 108, 118, 118, 119, 119, 130, 130, 146, 146, 149, 149, 153, 153, 168, 168, 171, 171, 202, 202, 203, 203, 206, 206]}, "(0, 0, ζ)": {"ζ = 0": [0, 0, 0, 46, 59, 60, 64, 68, 70, 89, 95, 101, 109, 110, 115, 129, 130, 130, 135, 135, 136, 146, 146, 154, 159, 162, 168, 176, 177, 179, 185, 191, 193, 196, 199, 210], "ζ = 1/4*": [17, 24, 38, 45, 56, 60, 65, 67, 78, 84, 92, 98, 107, 109, 114, 123, 128, 132, 133, 138, 140, 148, 149, 152, 158, 162, 165, 174, 177, 180, 181, 193, 194, 195, 204, 210], "ζ = 1/2": [32, 32, 44, 44, 64, 64, 74, 74, 75, 75, 90, 90, 106, 106, 116, 116, 128, 128, 141, 141, 143, 143, 150, 150, 160, 160, 168, 168, 175, 175, 188, 188, 196, 196, 208, 208]}}, "density_of_states": {"bin_width_cm-1": 20, "percent_of_modes": [0, 2, 9, 12, 9, 11, 13, 12, 12, 12, 7]}, "mean_frequency_cm-1": 127, "mean_frequency_by_element_cm-1": {"Ca": 166, "Pt": 87, "Sn": 129}, "debye_temperature_of_the_mean_frequency_K": 244, "widest_gap_cm-1": 0, "zero_point_energy_meV_per_atom": 23.6, "vibrational_free_energy_meV_per_atom": {"50 K": 23, "100 K": 17, "200 K": -8, "298 K": -44, "600 K": -199, "1000 K": -464}, "vibrational_entropy_J_per_K_mol_atoms": {"50 K": 5.7, "100 K": 15.9, "200 K": 30.6, "298 K": 40.0, "600 K": 57.1, "1000 K": 69.8}, "isochoric_heat_capacity_J_per_K_mol_atoms": {"50 K": 10.2, "100 K": 18.7, "200 K": 23.1, "298 K": 24.1, "600 K": 24.7, "1000 K": 24.9}, "isochoric_specific_heat_at_298_K_J_per_g_K": 0.204, "mean_on_site_force_constant_N_per_m": {"Ca": 68, "Pt": 101, "Sn": 130}, "rms_displacement_along_one_axis_at_298_K_Å": {"Ca": 0.099, "Pt": 0.092, "Sn": 0.087}, "rms_displacement_along_one_axis_at_0_K_Å": {"Ca": 0.052, "Pt": 0.034, "Sn": 0.037}, "rms_displacement_by_axis_at_298_K_Å": {"Ca": {"a": 0.099, "b": 0.1, "c": 0.099}, "Pt": {"a": 0.096, "b": 0.088, "c": 0.092}, "Sn": {"a": 0.094, "b": 0.083, "c": 0.085}}}, "ground_state": {"method": "r²SCAN", "program": "dft", "energy_above_hull_meV_per_atom": 0, "magnetic_order": "none"}, "notes_on_the_results": {"notes": ["The zone's boundary is listed only where a wave doubles the cell. The softest mode there has 62% of its kinetic energy on Pt and 31% on Sn, and moves the atoms mostly along a. Pt moves furthest.", "The spectrum has no gap wider than 6 cm⁻¹."]}, "run_times": {"this_property": ["r²SCAN single point, 69 runs: from 19 s (12 atoms, 432 k-points) to 8.2 min (48 atoms, 108 k-points) on 16 vCPUs, summing to 2.9 h.", "phonopy, phonon spectrum and thermal properties from given force constants (12 atoms): 2 s on 4 vCPUs (AMD EPYC).", "phonopy, phonon density of states from given force constants (12 atoms): 2 s on 4 vCPUs (AMD EPYC).", "phonopy, phonon dispersion from given force constants (12 atoms): 2 s on 4 vCPUs (AMD EPYC).", "Together these used 47 vCPU-hours."]}}